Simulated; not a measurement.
{"formula": "C11H9FN2O2", "space_group": "P-1", "property": "spin–orbit splittings at the band edges", "method": {"name": "r²SCAN with spin–orbit coupling", "program": "dft", "known_error": "In our tests on 11 semiconductors with no atom heavier than tellurium, r²SCAN's split-off energies were typically 5% under the measured ones (in Carrier and Wei, arXiv:cond-mat/0403409), while its gaps are usually too narrow, and its spin splittings have had only one test against measurement (Sakano et al., arXiv:1205.3005)."}, "notes": ["The bands, and so the gap, were made self-consistent with spin–orbit coupling, with no atom moved.", "The crystal has an inversion, which with time reversal keeps every level twofold, so no band's spins are split.", "Coordinates of k are in the reciprocal axes of the conventional cell.", "The remaining notes are on the crystal's structure and ground state.", "In a crystal of molecules, the gap in r²SCAN+rVV10 was typically 35 to 45% narrower than by G₀W₀ in our tests."], "values": {"r²SCAN_gap_without_the_coupling_eV": 3.41, "r²SCAN_gap_with_the_coupling_eV": 3.41, "valence_top_at": "zone-boundary point k = (0, 0.5, −0.5)", "conduction_bottom_at": "zone-boundary point k = (0, 0.5, −0.5)", "valence_spin_splitting_meV": 0, "valence_spin_splitting_coefficient_α_eV_Å": 0, "conduction_spin_splitting_meV": 0, "conduction_spin_splitting_coefficient_α_eV_Å": 0}, "structure": {"cell": {"a": 5.845, "b": 8.368, "c": 10.089, "alpha": 107.42, "beta": 93.32, "gamma": 97.67}, "sites": [["C", "2i", 0.0357, 0.145, 0.2725], ["C", "2i", 0.0731, 0.9889, 0.2705], ["C", "2i", 0.0712, 0.1122, 0.6641], ["C", "2i", 0.1926, 0.6202, 0.6676], ["C", "2i", 0.257, 0.3635, 0.0237], ["C", "2i", 0.2919, 0.4907, 0.1521], ["C", "2i", 0.2984, 0.8761, 0.6036], ["C", "2i", 0.3874, 0.6298, 0.7757], ["C", "2i", 0.4009, 0.2404, -0.0041], ["C", "2i", 0.4216, 0.7561, 0.9048], ["C", "2i", 0.4674, 0.493, 0.2522], ["H", "2i", 0.0316, 0.553, 0.6873], ["H", "2i", 0.1485, 0.2236, 0.2274], ["H", "2i", 0.1213, 0.3619, 0.9451], ["H", "2i", 0.1829, 0.5886, 0.1765], ["H", "2i", 0.2333, 0.5515, 0.5638], ["H", "2i", 0.31, 0.8525, 0.9294], ["H", "2i", 0.3627, 0.0967, 0.5554], ["H", "2i", 0.379, 0.1424, 0.8956], ["H", "2i", 0.4915, 0.591, 0.3527], ["O", "2i", 0.0413, 0.2508, 0.6549], ["O", "2i", 0.4625, 0.8156, 0.5479], ["N", "2i", 0.1475, 0.7879, 0.6664], ["N", "2i", 0.2542, 0.034, 0.6078], ["F", "2i", 0.2532, 0.9238, 0.2113]], "relaxed_in": "r²SCAN+rVV10", "starting_structure": "a measured one from the Crystallography Open Database"}, "ground_state": {"method": "r²SCAN+rVV10", "program": "dft", "energy_above_hull_meV_per_atom": 248, "magnetic_order": "none"}, "notes_on_the_results": {"notes": ["Without the coupling, neither edge is a threefold level that lies clear of the other bands, so no split-off energy is given.", "The remaining notes are on the crystal's structure and ground state.", "Its volume ends 7% smaller than in the measured structure from which it began. The calculation leaves out thermal and zero-point expansion."]}, "run_times": {"this_property": ["r²SCAN single point, 2 runs (50 atoms): 6 s (24 k-points) and 11 s (96 k-points) on 16 vCPUs (AMD EPYC).", "r²SCAN single point with band energies, 3 runs (50 atoms, 24 k-points): from 14 s (bands at 24 k-points) to 20 s (bands at 118 k-points) on 16 vCPUs, summing to 49 s.", "r²SCAN+SOC single point with band energies (50 atoms, 24 k-points, with a search for the band edges over many further k-points): 17 s on 16 vCPUs (AMD EPYC).", "Together these used 22 vCPU-minutes."]}}